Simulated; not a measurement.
{"formula": "Ti3RhN", "space_group": "Cmcm", "property": "vacancy", "of": {"defect": "N vacancy", "charge": 0}, "method": {"name": "r²SCAN supercell, relaxed in a fixed cell", "program": "dft", "known_error": "In 25 pure metals the vacancy's energy was 0.3 eV from the measured one on average and up to 1.1 eV off; no alloy or metallic compound was checked, and of magnetic compounds only two oxides, whose O vacancies were 0.3 and 0.9 eV too high."}, "notes": ["It is in a supercell of 80 atoms that repeats every 10.1 Å.", "In the compound the chemical potential of N is at most its element's, and wherever it is lower, the vacancy costs less by as much."], "values": {"formation_energy_with_its_atom_put_in_its_element_eV": 4.55, "the_same_with_no_atom_moved_eV": 4.73, "element_as": "N₂ molecules", "change_of_net_moment_muB": 0.0}, "structure": {"cell": {"a": 2.981, "b": 10.951, "c": 8.192}, "sites": [["Ti", "4c", 0, 0.0487, 0.25], ["Ti", "8f", 0, 0.3745, 0.0544], ["Rh", "4c", 0, 0.7446, 0.25], ["N", "4a", 0, 0, 0]], "relaxed_in": "r²SCAN", "starting_structure": "a calculated one from the Alexandria database"}, "ground_state": {"method": "r²SCAN", "program": "dft", "energy_above_hull_meV_per_atom": 0, "magnetic_order": "none"}, "notes_on_the_results": {"notes": ["Relaxing moves the nearest atoms: 6 Ti by 0.06 Å outwards.", "A learned potential (PET-OMat) gave DFT its first guess, and found no other low minimum by pushing the atoms around this vacancy."]}, "run_times": {"this_property": ["The learned potential PET-OMat, relaxations of a supercell with a vacancy (79 atoms, 1 defect position): 29 s on 16 vCPUs (AMD EPYC).", "r²SCAN relaxation in a fixed cell, 2 runs (16 k-points, 5 steps): 27 s (80 atoms) and 53 s (79 atoms) on 16 vCPUs (AMD EPYC).", "r²SCAN single point, 5 runs: from 37 s (79 atoms, 16 k-points) to 5.3 min (79 atoms, 144 k-points) on 16 vCPUs, summing to 9.7 min.", "r²SCAN single point (10 atoms, 128 k-points): 33 s on 4 vCPUs (Intel Xeon).", "Together these used 3.1 vCPU-hours.", "Its runs, timed or not, include those on the perfect crystal, but not any shared ones behind its element's energy."]}}